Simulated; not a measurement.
{"series": "Responses to fields and strains: Hf0.5Zr0.5O2 with n La on cation sites, n Y on cation sites and n anion vacancies, in a cell of 32 formula units, stress-free", "what_changes": "the number n", "about": "These values are gathered from the members' own records, and the series may have further members that aren't given here. A pair of members is compared in the methods that have both. The methods disagree on it if two put it in opposite orders, each by more than any stated margin, and it's otherwise too close to tell if one is within that margin. Signs are counted likewise. A percentage is null where the mean size is within the margin. Agreement between methods doesn't show that they're right.", "quantities": [{"quantity": "the polar phase's mean static permittivity", "methods_and_checks": ["DFT, for one domain at 0 K, from structures that the learned potential PET-MAD proposed. Each functional has its own relaxations. Against measurements, the static permittivity of stress-free cells in r²SCAN+rVV10 had errors of −31 to +145% (8 values) in HfO2 and its alloys and −11 to +27% (6 values) in ZrO2 and its alloys."], "members": [{"member": "n = 0 (Hf16Zr16O64)", "r²SCAN+rVV10": 22.9, "r²SCAN": 23.6, "PBEsol": 24.2, "LDA": 22.7, "HSE06": 22.7}, {"member": "n = 1 (Hf15Zr15LaYO63)", "r²SCAN+rVV10": 23.3, "r²SCAN": 24.1, "PBEsol": 24.7, "LDA": 23.2, "HSE06": 23.2}, {"member": "n = 2 (Hf14Zr14La2Y2O62)", "r²SCAN+rVV10": 24.2, "r²SCAN": 25.0, "PBEsol": 25.7, "LDA": 24.7, "HSE06": 24.3}], "agreement": {"margin": 0.2, "all methods": {"on_each_member's_sign": {"agree": 3, "disagree": 0}, "on_each_pair's_order": {"agree": 3, "disagree": 0}}, "r²SCAN against r²SCAN+rVV10": {"on_each_member's_sign": {"agree": 3, "disagree": 0}, "on_each_pair's_order": {"agree": 3, "disagree": 0}, "mean_difference": 0.767, "mean_absolute_difference_as_percent_of_the_mean_size": 3.3, "mean_absolute_difference_in_changes_between_members_as_percent_of_their_mean_size": 7.7}, "PBEsol against r²SCAN+rVV10": {"on_each_member's_sign": {"agree": 3, "disagree": 0}, "on_each_pair's_order": {"agree": 3, "disagree": 0}, "mean_difference": 1.4, "mean_absolute_difference_as_percent_of_the_mean_size": 6.0, "mean_absolute_difference_in_changes_between_members_as_percent_of_their_mean_size": 15.4}, "LDA against r²SCAN+rVV10": {"on_each_member's_sign": {"agree": 3, "disagree": 0}, "on_each_pair's_order": {"agree": 3, "disagree": 0}, "mean_difference": 0.0667, "mean_absolute_difference_as_percent_of_the_mean_size": 1.1, "mean_absolute_difference_in_changes_between_members_as_percent_of_their_mean_size": 53.8}, "HSE06 against r²SCAN+rVV10": {"on_each_member's_sign": {"agree": 3, "disagree": 0}, "on_each_pair's_order": {"agree": 3, "disagree": 0}, "mean_difference": -0.0667, "mean_absolute_difference_as_percent_of_the_mean_size": 0.6, "mean_absolute_difference_in_changes_between_members_as_percent_of_their_mean_size": 23.1}}}, {"quantity": "the polar phase's e33, in C/m²", "methods_and_checks": ["DFT, for one domain at 0 K, from structures that the learned potential PET-MAD proposed. Each functional has its own relaxations. Signs are for an axis along the polarisation, as counted from the fluorite structure. This quantity wasn't checked against measurements in HfO2 or ZrO2."], "members": [{"member": "n = 0 (Hf16Zr16O64)", "r²SCAN+rVV10": -1.52, "r²SCAN": -1.37, "PBEsol": -1.44, "LDA": -1.61, "HSE06": -1.35}, {"member": "n = 1 (Hf15Zr15LaYO63)", "r²SCAN+rVV10": -1.58, "r²SCAN": -1.41, "PBEsol": -1.48, "LDA": -1.68, "HSE06": -1.35}, {"member": "n = 2 (Hf14Zr14La2Y2O62)", "r²SCAN": -0.81, "PBEsol": -0.88, "LDA": -1.09, "HSE06": -0.72}]}, {"quantity": "the polar phase's d33 with its plane clamped, in pm/V", "methods_and_checks": ["DFT, for one domain at 0 K, from structures that the learned potential PET-MAD proposed. Each functional has its own relaxations. Signs are for an axis along the polarisation, as counted from the fluorite structure. This quantity wasn't checked against measurements in HfO2 or ZrO2."], "members": [{"member": "n = 0 (Hf16Zr16O64)", "r²SCAN+rVV10": -3.88, "r²SCAN": -3.48, "PBEsol": -3.82, "LDA": -4.16, "HSE06": -3.32}, {"member": "n = 1 (Hf15Zr15LaYO63)", "r²SCAN+rVV10": -4.35, "r²SCAN": -3.83, "PBEsol": -4.2, "LDA": -4.64, "HSE06": -3.56}, {"member": "n = 2 (Hf14Zr14La2Y2O62)", "r²SCAN": -2.12, "PBEsol": -2.43, "LDA": -2.91, "HSE06": -1.85}]}, {"quantity": "the tetragonal phase's mean static permittivity", "methods_and_checks": ["DFT, for one domain at 0 K, from structures that the learned potential PET-MAD proposed. Each functional has its own relaxations. Against measurements, the static permittivity of stress-free cells in r²SCAN+rVV10 had errors of −31 to +145% (8 values) in HfO2 and its alloys and −11 to +27% (6 values) in ZrO2 and its alloys."], "members": [{"member": "n = 0 (Hf16Zr16O64)", "r²SCAN+rVV10": 60.2, "r²SCAN": 77.3, "PBEsol": 63.4, "LDA": 46.2, "HSE06": 62.9}, {"member": "n = 1 (Hf15Zr15LaYO63)", "note": "In r²SCAN+rVV10, r²SCAN, PBEsol and HSE06 the tetragonal cell has distorted with the cell's own period, and only 46 to 61% of the Hf and Zr that could have eight bonds keep them. That can halve its permittivity. The other methods are in a less distorted form. In r²SCAN+rVV10 the tetragonal cell would deform if it were wholly free, so its permittivity is only that of a held cell. The other methods weren't tested for that. The tetragonal phase's ions don't respond linearly to fields of ±1 MV/cm in r²SCAN+rVV10, so its linear values may hold only for much smaller ones. The tetragonal phase's atoms moved further after its cell was relaxed, which leaves a stress of 0.6 GPa in PBEsol.", "PBEsol": 42.2, "LDA": 45.8, "HSE06": 38.8}, {"member": "n = 2 (Hf14Zr14La2Y2O62)", "note": "In r²SCAN and HSE06 the tetragonal cell has distorted with the cell's own period, and only 67% of the Hf and Zr that could have eight bonds keep them. That can halve its permittivity. The other methods are in a less distorted form.", "r²SCAN+rVV10": 38.2, "r²SCAN": 40.3, "PBEsol": 40.3, "LDA": 34.2, "HSE06": 37.7}]}, {"quantity": "the monoclinic phase's mean static permittivity", "methods_and_checks": ["DFT, for one domain at 0 K, from structures that the learned potential PET-MAD proposed. Each functional has its own relaxations. Against measurements, the static permittivity of stress-free cells in r²SCAN+rVV10 had errors of −31 to +145% (8 values) in HfO2 and its alloys and −11 to +27% (6 values) in ZrO2 and its alloys."], "members": [{"member": "n = 0 (Hf16Zr16O64)", "r²SCAN+rVV10": 18.5, "r²SCAN": 18.8, "PBEsol": 19.4, "LDA": 18.5, "HSE06": 18.1}, {"member": "n = 1 (Hf15Zr15LaYO63)", "r²SCAN+rVV10": 18.9, "r²SCAN": 19.3, "PBEsol": 19.8, "LDA": 18.7, "HSE06": 18.6}, {"member": "n = 2 (Hf14Zr14La2Y2O62)", "r²SCAN+rVV10": 19.5, "r²SCAN": 20.0, "PBEsol": 20.5, "LDA": 19.3, "HSE06": 19.2}], "agreement": {"margin": 0.2, "all methods": {"on_each_member's_sign": {"agree": 3, "disagree": 0}, "on_each_pair's_order": {"agree": 2, "disagree": 0, "too_close_to_tell": 1}}, "r²SCAN against r²SCAN+rVV10": {"on_each_member's_sign": {"agree": 3, "disagree": 0}, "on_each_pair's_order": {"agree": 3, "disagree": 0}, "mean_difference": 0.4, "mean_absolute_difference_as_percent_of_the_mean_size": 2.1, "mean_absolute_difference_in_changes_between_members_as_percent_of_their_mean_size": 20.0}, "PBEsol against r²SCAN+rVV10": {"on_each_member's_sign": {"agree": 3, "disagree": 0}, "on_each_pair's_order": {"agree": 3, "disagree": 0}, "mean_difference": 0.933, "mean_absolute_difference_as_percent_of_the_mean_size": 4.9, "mean_absolute_difference_in_changes_between_members_as_percent_of_their_mean_size": 10.0}, "LDA against r²SCAN+rVV10": {"on_each_member's_sign": {"agree": 3, "disagree": 0}, "on_each_pair's_order": {"agree": 2, "disagree": 0, "too_close_to_tell": 1}, "mean_difference": -0.133, "mean_absolute_difference_as_percent_of_the_mean_size": 0.7, "mean_absolute_difference_in_changes_between_members_as_percent_of_their_mean_size": 20.0}, "HSE06 against r²SCAN+rVV10": {"on_each_member's_sign": {"agree": 3, "disagree": 0}, "on_each_pair's_order": {"agree": 3, "disagree": 0}, "mean_difference": -0.333, "mean_absolute_difference_as_percent_of_the_mean_size": 1.8, "mean_absolute_difference_in_changes_between_members_as_percent_of_their_mean_size": 10.0}}}]}